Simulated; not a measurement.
{"step": "Si–Si + H₂O → Si–OH + H–Si", "site": "one of the stack's own Si–Si bonds", "place": "0.7 Å into the Si₀.₅Ge₀.₅ from interface 2, relaxed Si₀.₅Ge₀.₅(001) under SiO₂", "stack": "SiO₂ on relaxed Si₀.₅Ge₀.₅(001)", "series": ["the reactions of one bond (at Si2–Si7, one of the stack's own Si–Si bonds) in a stack of SiO₂ on relaxed Si₀.₅Ge₀.₅(001), by the reagent"], "model": "The clean cell has 212 atoms and is 11.1 × 11.1 Å in the plane. It repeats 18 Å of Si₀.₅Ge₀.₅ and 12 Å of amorphous SiO₂, with no vacuum. In the plane the Si₀.₅Ge₀.₅ has r²SCAN's lattice constant (a = 5.550 Å). The alloy is ordered, but its atoms that bond to the film's anions are all Si, and those that bear H are Ge. Its band edges are those of a 16-atom cell, which in r²SCAN lay within 0.06 eV (about 10% of the gap) of the mean of six random 64-atom ones. The film is one small, fully bonded network of about 2.2 g/cm³, which stands in for the glass. The channel's atoms with one, two and three bonds to O number 5, 2 and 1 at interface 1, and 4, 3 and 2 at interface 2. The cell is one of 48 networks that were annealed by switching bonds under a model of springs, with four H atoms on chosen sorts of site. The learned potential PET-MAD relaxed the lowest, and r²SCAN chose among eight for a low energy, a clean gap, a small field in the channel and a usual density. The cell was aged until 47 anneals and pushes with PET-MAD proposed nothing that r²SCAN put 0.01 eV lower. r²SCAN then relaxed its atoms and its period. A real interface has many local structures, and this is only one.", "method": "Plane-wave PAW DFT in our DFT code, with waves that fade out about a cutoff of 510 eV and end at 561, the one k-point (¼, ¼, ¼) and 0.01 eV of Gaussian smearing. A model of springs sketched routes for this step, with its possible partners and the sides from which they meet. A learned potential followed those, and proposed 4 routes. The meta-GGA r²SCAN took a single point at each one's top, and relaxed the ends of each, with all atoms free in a fixed lattice. It ran a climbing-image nudged elastic band of five inner images on 1 of them. The screened hybrid HSE06 then relaxed that route's ends and band again. The values in the double range-separated hybrid HISS are single points on HSE06's structures. The values in r²SCAN+rVV10 and the GGA RPBE are single points on r²SCAN's structures. The periodic images of each stage's fitted dipole are removed by this study's own model of layered dielectrics. Every functional's start, top and end were solved with a search for lower electronic states. This is one step at one site of one model, and another mechanism can be lower. The energies have no vibrations, tunnelling or temperature.", "known_errors": "Against 10 measured activation energies of H₂'s reaction with dangling bonds and of the H's loss, with zero-point terms, HSE06 was 0.35 eV off on average (16% of their size). That missed our marks, but beat predicting no change between like cases. The others' mean misses were: HISS 0.36 eV (17%), r²SCAN 0.39 eV (18%). At the Si and Ge of a channel, its barriers counted from H₂ in the gas were on average 0.33 eV too low (21%), and its energies to free an H atom 0.48 eV too high (18%). Some of the measured barriers count from H₂ dissolved in the oxide, which could move that first error by 0.1 eV (6%) either way. Those are all in Si, SiGe, SiC or SiO₂, and no other material's, passivant's or step's energy was checked. In 162 cases drawn at random, a wider search from another seed found a top over 0.1 eV lower in r²SCAN for 11, by up to 1.05 eV (65% of its barrier). In 124 cases, VASP's r²SCAN barrier on the same structures differed by 0.01 eV on average (0.9%).", "conventions": "The reaction energy is the end's less the start's. Each is this route's own local minimum, with the reactants or the products side by side, and their lowest form can lie well under it. Atoms keep their numbers in the clean stack, but for added ones and the site's own H, which follow those, and z runs across the layers. Each near atom is given in one periodic image, so a bond may cross the cell's edge. An IAO charge is an atom's charge in our DFT code's intrinsic atomic orbitals.", "bonds_in_HSE06": {"broken": ["Si2–Si7", "O213–H215"], "formed": ["Si2–O213", "Si7–H215"]}, "barrier_eV": {"HSE06": 1.88, "HISS": 2.1, "r²SCAN": 1.75, "r²SCAN+rVV10": 1.74, "RPBE": 1.62}, "reverse_barrier_eV": {"HSE06": 1.59, "HISS": 1.84, "r²SCAN": 1.55, "r²SCAN+rVV10": 1.54, "RPBE": 1.34}, "reaction_energy_eV": {"HSE06": 0.28, "HISS": 0.26, "r²SCAN": 0.2, "r²SCAN+rVV10": 0.21, "RPBE": 0.28}, "eV over the neutral site alone and H₂O in the gas": {"start": {"HSE06": 0.26, "HISS": 0.18, "r²SCAN": 0.06, "r²SCAN+rVV10": -0.15, "RPBE": 0.75}, "top": {"HSE06": 2.14, "HISS": 2.28, "r²SCAN": 1.81, "r²SCAN+rVV10": 1.6, "RPBE": 2.37}, "end": {"HSE06": 0.55, "HISS": 0.44, "r²SCAN": 0.26, "r²SCAN+rVV10": 0.06, "RPBE": 1.04}}, "agreement_of_the_functionals": {"spread_of_the_barrier": "0.48 eV, or 26% of HSE06's barrier", "all_give_the_reaction_energy_one_sign": true}, "paths": {"HSE06": {"distance_along_it_angstrom": [0.0, 0.8, 1.52, 2.33, 3.31, 4.14, 5.16], "uncorrected_energy_eV": [0.0, 0.16, 0.7, 1.88, 0.74, 0.39, 0.28], "lengths_angstrom": {"Si2–Si7": [2.42, 2.44, 2.54, 2.85, 3.26, 3.21, 3.14], "Si2–O213": [2.79, 2.37, 2.18, 1.83, 1.68, 1.68, 1.7], "Si7–H215": [2.99, 2.69, 2.18, 1.69, 1.52, 1.52, 1.51], "O213–H215": [0.96, 0.96, 0.97, 1.31, 2.15, 2.3, 2.18]}}, "r²SCAN": {"distance_along_it_angstrom": [0.0, 0.81, 1.59, 2.36, 3.23, 4.13, 5.04], "uncorrected_energy_eV": [0.0, 0.16, 0.73, 1.75, 0.73, 0.29, 0.2], "lengths_angstrom": {"Si2–Si7": [2.43, 2.44, 2.55, 2.83, 3.22, 3.19, 3.15], "Si2–O213": [2.84, 2.42, 2.21, 1.85, 1.69, 1.68, 1.7], "Si7–H215": [3.01, 2.69, 2.16, 1.69, 1.52, 1.54, 1.52], "O213–H215": [0.97, 0.97, 0.97, 1.32, 2.08, 2.3, 2.2]}}}, "hydrogen's_vibrations_in_r²SCAN": {"moving_atoms_with_all_others_held": ["H215"], "harmonic_modes_per_cm": {"start": [601, 1119, 3568], "top": ["972i", 899, 1228], "end": [619, 1116, 1878]}, "zero_point_energy_to_add_eV": {"barrier": {"H": -0.196, "D": -0.139}, "reverse_barrier": {"H": -0.092, "D": -0.065}, "reaction_energy": {"H": -0.104, "D": -0.073}}}, "rates": {"about": "Estimates as (kT/h) exp(−barrier/kT), with any zero-point term above, and with no entropy or tunnelling. They are for atoms that already lie as at that end, so the supply of a reactant isn't in them. A barrier under 0.15 eV has none, nor has a path with no top between its ends, or an end that is held or that lies over a dip. The isotope ratio is from the harmonic partition functions of the modes above. An error of 0.1 eV is a factor of 18 at 125 °C, and of 6 at 400 °C.", "forward at 125 °C": {"log10_per_second": {"HSE06": -8.4, "HISS": -11.2, "r²SCAN": -6.8, "r²SCAN+rVV10": -6.6, "RPBE": -5.1}, "spread_in_decades": 6.1, "rate_over_that_with_D_for_every_moving_H": 5.7}, "forward at 400 °C": {"log10_per_second": {"HSE06": 0.5, "HISS": -1.1, "r²SCAN": 1.5, "r²SCAN+rVV10": 1.6, "RPBE": 2.5}, "spread_in_decades": 3.6, "rate_over_that_with_D_for_every_moving_H": 2.9}, "reverse at 125 °C": {"log10_per_second": {"HSE06": -6.0, "HISS": -9.2, "r²SCAN": -5.5, "r²SCAN+rVV10": -5.4, "RPBE": -2.9}, "spread_in_decades": 6.3, "rate_over_that_with_D_for_every_moving_H": 2.3}, "reverse at 400 °C": {"log10_per_second": {"HSE06": 1.9, "HISS": 0.1, "r²SCAN": 2.2, "r²SCAN+rVV10": 2.3, "RPBE": 3.8}, "spread_in_decades": 3.7, "rate_over_that_with_D_for_every_moving_H": 1.8}}, "electrons_in_HSE06": {"gap of Si₀.₅Ge₀.₅, eV": 0.93, "start": {"iao_charges": {"O213": -0.78, "H214": 0.38, "H215": 0.37, "Si2": 0.59, "Si7": 0.5}}, "top": {"iao_charges": {"O213": -0.79, "H214": 0.39, "H215": 0.16, "Si2": 0.91, "Si7": 0.44}}, "end": {"iao_charges": {"O213": -0.85, "H214": 0.4, "H215": -0.18, "Si2": 1.03, "Si7": 0.72}}}, "ends_in_HSE06": {"start": [{"atom": "O213", "bonds_angstrom": {"H215": 0.964, "H214": 0.966}, "bond_angles_degrees": [107.5]}, {"atom": "H214", "bonds_angstrom": {"O213": 0.966}}, {"atom": "H215", "bonds_angstrom": {"O213": 0.964}}, {"atom": "Si2", "bonds_angstrom": {"O168": 1.666, "Si12": 2.393, "Ge13": 2.413, "Si7": 2.422}, "bond_angles_degrees": [98.9, 107.4, 109.4, 109.9, 111.3, 118.3]}, {"atom": "Si7", "bonds_angstrom": {"O180": 1.689, "Si16": 2.318, "Si15": 2.365, "Si2": 2.422}, "bond_angles_degrees": [100.3, 105.0, 106.1, 106.6, 113.6, 125.5]}], "end": [{"atom": "O213", "bonds_angstrom": {"H214": 0.968, "Si2": 1.696}, "bond_angles_degrees": [117.0]}, {"atom": "H214", "bonds_angstrom": {"O213": 0.968}}, {"atom": "H215", "bonds_angstrom": {"Si7": 1.512}}, {"atom": "Si2", "bonds_angstrom": {"O168": 1.663, "O213": 1.696, "Si12": 2.36, "Ge13": 2.508}, "bond_angles_degrees": [90.2, 97.6, 100.8, 108.1, 129.8, 134.8]}, {"atom": "Si7", "bonds_angstrom": {"H215": 1.512, "O180": 1.665, "Si16": 2.277, "Si15": 2.325}, "bond_angles_degrees": [86.8, 97.4, 110.2, 111.1, 111.6, 130.1]}]}, "near_atoms_in_HSE06_angstrom": {"start": {"H215": [-0.67, 1.42, -0.82], "O213": [-1.15, 0.61, -1.02], "Si7": [1.44, -0.24, 0.5], "Si2": [-0.5, -1.69, 0.41], "H214": [-0.81, 0.28, -1.87], "Si15": [0.69, 1.78, 1.48], "O180": [2.17, -0.39, -1.01], "O111": [0.22, 2.68, 0.16], "O168": [-0.74, -2.2, -1.16], "Si12": [-2.35, -0.75, 1.6], "Ge20": [-0.96, 0.67, 2.96], "O194": [-0.24, -0.6, -3.16], "H109": [-2.73, 2.1, -0.03], "Si138": [-0.02, -2.12, -2.6], "Ge3": [-3.56, 0.87, 0.3], "Si126": [2.76, -1.76, -1.69], "Ge13": [0.39, -3.57, 1.64], "Si16": [3.02, -0.9, 2.06], "O161": [1.54, -2.49, -2.45], "Si4": [-0.17, 4.13, -0.47], "O210": [-0.04, 1.92, -3.87], "Si21": [1.73, -2.37, 3.27], "O157": [3.37, -2.7, -0.52], "Si125": [-0.05, 0.39, -4.43], "O191": [-0.23, 3.93, -2.11], "Ge31": [0.32, -0.85, 4.46], "O110": [-1.63, 4.43, 0.19], "Si6": [4.37, -2.08, 0.64], "Si118": [-0.77, 3.34, -3.54]}, "top, those over 0.1 Å from the start": {"H215": [0.0, 0.0, 0.0], "O213": [-1.14, -0.06, -0.64], "Si7": [1.61, -0.14, 0.49], "Si2": [-0.79, -1.65, 0.21], "H214": [-0.94, -0.06, -1.6], "O180": [2.3, -0.36, -1.03], "O168": [-0.76, -2.48, -1.23], "Si12": [-2.47, -0.79, 1.67], "O194": [-0.31, -0.64, -3.07], "H109": [-2.62, 1.97, -0.08], "Ge13": [0.36, -3.44, 1.54]}, "end, those over 0.1 Å from the start": {"H215": [0.81, -1.06, 1.15], "O213": [-0.47, -0.18, -0.38], "Si7": [1.77, -0.02, 0.63], "Si2": [-0.83, -1.73, 0.21], "H214": [-0.6, -0.04, -1.33], "O180": [2.25, -0.36, -0.93], "O168": [-1.01, -2.5, -1.25], "Si12": [-2.47, -0.8, 1.64], "O194": [-0.4, -0.63, -3.03], "H109": [-2.5, 1.82, -0.25], "Si138": [-0.14, -2.19, -2.59], "Ge13": [0.42, -3.47, 1.51], "Si16": [3.27, -0.82, 2.14], "O161": [1.42, -2.45, -2.3], "Si21": [1.79, -2.29, 3.19], "O157": [3.33, -2.71, -0.43], "Si125": [-0.15, 0.32, -4.33]}}, "run_times": ["r²SCAN relaxation in our DFT code (212 atoms): 49 s on 16 vCPUs (AMD EPYC).", "r²SCAN single point with a search for lower states in our DFT code, 4 runs (212 to 215 atoms): 128 to 196 s each on 16 vCPUs (AMD EPYC, Intel Xeon 6975P-C).", "sketches of the reaction's routes from a model of springs: 3 s on 2 vCPUs (AMD EPYC).", "searches for saddles and their ends with a learned potential, and not DFT (215 atoms): 120 s on one shared H100.", "r²SCAN single point in our DFT code, 4 runs (215 atoms): 33 to 105 s each on 16 vCPUs (AMD EPYC, Intel Xeon).", "r²SCAN relaxation of a reaction's end in our DFT code, 8 runs (215 atoms): 84 to 184 s each on 16 vCPUs (AMD EPYC, AMD EPYC 9755, Intel Xeon).", "r²SCAN elastic band in our DFT code (215 atoms): 2,425 s on 16 vCPUs (Intel Xeon).", "HSE06 relaxation in our DFT code (212 atoms): 384 s on 16 vCPUs (AMD EPYC).", "HSE06 single point with a search for lower states in our DFT code (212 atoms): 36 s on one H100.", "HSE06 relaxation of a reaction's end in our DFT code, 2 runs (215 atoms): 375 to 683 s each on 16 vCPUs (AMD EPYC 9755, Intel Xeon 6975P-C).", "HSE06 elastic band in our DFT code (215 atoms): 1,508 s on 32 vCPUs (AMD EPYC).", "HSE06 single point with a search for lower states in our DFT code, 3 runs (215 atoms): 555 to 1,057 s each on 32 vCPUs (AMD EPYC, AMD EPYC 9755).", "HISS single point with a search for lower states in our DFT code, 3 runs (215 atoms): 583 to 902 s each on 32 vCPUs (AMD EPYC, AMD EPYC 9755, Intel Xeon).", "HISS single point with a search for lower states in our DFT code (212 atoms): 56 s on one H200.", "RPBE single point with a search for lower states in our DFT code, 4 runs (212 to 215 atoms): 71 to 192 s each on 16 vCPUs (AMD EPYC, Intel Xeon).", "r²SCAN+rVV10 single point with a search for lower states in our DFT code, 4 runs (212 to 215 atoms): 106 to 262 s each on 16 vCPUs (AMD EPYC, Intel Xeon).", "r²SCAN displacements of hydrogen in our DFT code, 3 runs (215 atoms): 145 to 165 s each on 16 vCPUs (AMD EPYC)."]}